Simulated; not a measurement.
{"formula": "Mg4AgGa3", "space_group": "Pmma", "property": "relaxed structure and formation energy", "method": {"name": "r²SCAN", "program": "dft", "known_error": "On alloys and other crystals with few anions or none in our tests, it missed measured formation enthalpies by 0.05 eV per atom and volumes by 1.5% on average. Its competing phases and elements may have used any of our builds. Put on one zero, their energies agreed within 0.13 meV per atom in nine of ten, but about one magnetic run in fifty ended in another state."}, "notes": ["The hull is built from a list of measured and predicted phases of these elements, in the same method. Most of those were relaxed by a learned potential and then loosely by DFT, which in a few left the potential's cell as it was.", "In our tests the cohesive energies of 22 transition metals missed by 0.4 eV per atom on average, and a compound carries its elements' errors in proportion.", "The states at the Fermi level are averaged over about 0.1 eV.", "A label such as Mg1 counts that element's sites, in the structure's order.", "The formation energy is relative to hcp Mg, fcc Ag and α-Ga."], "caution": "Some of these results are doubtful; see the notes after them.", "values": {"formation_energy_eV_per_atom": -0.136, "energy_above_hull_meV_per_atom": 47, "cohesive_energy_eV_per_atom": 2.41, "band_gap_eV": 0.0, "states_at_fermi_level_per_eV_per_atom": 0.29, "unenhanced_sommerfeld_coefficient_mJ_per_K2_per_mol_of_atoms": 0.69, "density_g_per_cm3": 4.67, "volume_Å3_per_atom": 18.39, "magnetic_order": "none", "dimensions_of_bonding": 3, "is_polar": false, "nearest_neighbours_Å": {"Mg–Ga": 2.87, "Mg–Ag": 2.9}, "neighbours": {"Mg1": "2 Ag at 2.90 Å, 6 Ga (2 at 2.90 and 4 at 2.91 Å) and 4 Mg (2 at 3.12 and 2 at 3.14 Å) [cuboctahedron]", "Mg2": "6 Ga at 2.87 to 2.94 Å, 2 Ag at 2.90 Å and 4 Mg (2 at 3.12, 1 at 3.14 and 1 at 3.15 Å) [anticuboctahedron]", "Ag": "8 Mg at 2.90 Å and 4 Ga (2 at 3.10 and 2 at 3.14 Å) [cuboctahedron]", "Ga1": "8 Mg at 2.90 Å, 2 Ga at 3.09 Å and 2 Ag at 3.14 Å [cuboctahedron]", "Ga2": "8 Mg (2 at 2.87, 4 at 2.91 and 2 at 2.93 Å), 2 Ag at 3.10 Å and 2 Ga at 3.14 Å [anticuboctahedron]", "Ga3": "8 Mg (2 at 2.87, 4 at 2.91 and 2 at 2.94 Å) and 4 Ga (2 at 3.09 and 2 at 3.14 Å) [anticuboctahedron]"}, "lowest_mixture_of_other_formulas": [{"formula": "MgGa", "space_group": "Cmcm", "share_of_atoms": 0.75, "formation_energy_eV_per_atom": -0.173, "structure_is_by_analogy": true}, {"formula": "MgAg", "space_group": "Pm-3m", "share_of_atoms": 0.25, "formation_energy_eV_per_atom": -0.211, "structure_is_from": "the Materials Project"}], "energy_above_that_mixture_meV_per_atom": 47}, "structure": {"cell": {"a": 9.592, "b": 6.282, "c": 4.884}, "sites": [["Mg", "4g", 0, 0.2499, 0], ["Mg", "4k", 0.25, 0.2496, 0.4088], ["Ag", "2c", 0, 0, 0.5], ["Ga", "2d", 0, 0.5, 0.5], ["Ga", "2e", 0.25, 0, 0.9017], ["Ga", "2f", 0.25, 0.5, 0.8997]], "relaxed_in": "r²SCAN", "before_relaxation": {"source": "a calculated one from the Alexandria database", "space_group": "Pmma", "cell": {"a": 10.033, "b": 6.022, "c": 5.036}, "sites": [["Mg", "4g", 0, 0.2499, 0], ["Mg", "4k", 0.25, 0.2487, 0.4016], ["Ag", "2c", 0, 0, 0.5], ["Ga", "2d", 0, 0.5, 0.5], ["Ga", "2e", 0.25, 0, 0.9003], ["Ga", "2f", 0.25, 0.5, 0.895]]}}, "notes_on_the_results": {"notes": ["DFT reaches this structure both by itself and after a learned potential has taken the relaxation's first steps. No distortion of lower symmetry was looked for, except any that an order of spins or orbitals brings, so the crystal may be unstable against one.", "In a separate calculation of its elastic constants at 0 K, a strain lowered the structure's energy, so it came out mechanically unstable. These values are for it undistorted.", "Another structure of this formula, one from Alexandria in space group P4/mmm, lies 3 meV per atom above the crystal, which counts as a tie, and has nearly the same volume.", "No moments survive from a start with parallel spins.", "Its electrons could fill whole bands, but these overlap the next by at least 1.79 eV."]}, "run_times": {"relaxation_and_ground_state": ["The learned potential PET-MAD, first guess at the structure, which DFT may not use (16 atoms): 16 s on 4 vCPUs (AMD EPYC).", "r²SCAN single point, 3 runs (16 atoms): from 13 s (108 k-points, light settings) to 18 s (36 k-points, spin-polarised) on 4 vCPUs (AMD EPYC), summing to 47 s.", "r²SCAN single point, 2 runs (16 atoms): 13 s (320 k-points) and 13 s (108 k-points, spin-polarised, light settings) on 16 vCPUs (AMD EPYC).", "r²SCAN relaxation, 4 runs (16 atoms): from 14 s (48 k-points, 11 steps) to 39 s (320 k-points, 8 steps) on 16 vCPUs (AMD EPYC), summing to 87 s.", "r²SCAN single point with band energies (16 atoms, 144 k-points, bands at 162 k-points): 15 s on 16 vCPUs (AMD EPYC).", "Together these used 38 vCPU-minutes."]}}